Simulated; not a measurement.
{"formula": "MgMnTeO6", "space_group": "P-31c", "property": "effective masses", "method": {"name": "r²SCAN+U without spin–orbit coupling or phonons, as the bare bands' conductivity masses, averaged over each edge's carriers at 300 K", "program": "The DFT code and BoltzTraP2 26.3.1"}, "notes": ["A carrier's mass is the harmonic mean over directions.", "The distance to the next band is the least at one k-point, among the states within 0.1 eV of the edge.", "The masses are averaged over magnetic domains.", "The moments are held in their order, which a real crystal may have lost at 300 K. Another order, even of nearly the same energy, can halve or double a heavy mass.", "These masses can depend strongly on the U, and with the same U two codes differed by a quarter in one of our tests. Real carriers in such a crystal may hop as small polarons, which are left out.", "The remaining notes are on the crystal's structure and ground state.", "In our tests on oxides, the gap in r²SCAN with a U missed measured ones by 0.5 eV on average, and was about as often too wide as too narrow.", "r²SCAN+U can choose the wrong magnetic order, or give one to a crystal that really has none."], "caution": "Some of these results are doubtful; see the notes after them.", "structure": {"cell": {"a": 4.971, "c": 9.061}, "sites": [["Mg", "2b", 0, 0, 0], ["Mn", "2c", "1/3", "2/3", 0.25], ["Te", "2d", "2/3", "1/3", 0.25], ["O", "12i", 0.0038, 0.3579, 0.1351]], "relaxed_in": "r²SCAN+U (U = 1.7 eV on Mn)", "starting_structure": "a calculated one from the Alexandria database"}, "values": {"electron_mass_mₑ": 4.2, "electron_masses_by_direction_mₑ": {"in the ab plane": 3.5, "along c": 6.6}, "electron_density_of_states_mass_mₑ": 4.9, "effective_density_of_conduction_states_at_300_K_per_cm3": 2.7e+20, "distance_to_the_next_conduction_band_of_its_spin_eV": 0.0, "hole_mass_mₑ": 3.7, "hole_masses_by_direction_mₑ": {"in the ab plane": 5.6, "along c": 2.2}, "hole_density_of_states_mass_mₑ": 4.6, "effective_density_of_valence_states_at_300_K_per_cm3": 2.5e+20, "distance_to_the_next_valence_band_of_its_spin_eV": 0.05}, "ground_state": {"method": "r²SCAN+U", "program": "dft", "energy_above_hull_meV_per_atom": 0, "magnetic_order": "antiferromagnetic"}, "notes_on_the_results": {"notes": ["The magnetic cell is twice as large as the crystal's primitive cell. That folds the bands, so the next band can be the same one, brought from another wavevector."], "on_the_method": {"known_error": "We have no test on magnets or on bands as narrow as its electrons' and holes', whose masses depend strongly on the functional and the U, and whose real carriers often hop as small polarons."}}, "run_times": {"this_property": ["r²SCAN+U single point with band energies, 9 runs (36 atoms, 128 k-points, spin-polarised): from 27 s (bands at 1 k-point) to 2.0 min (bands at 281 k-points) on 16 vCPUs (AMD EPYC), summing to 11 min.", "BoltzTraP2, band interpolation and Boltzmann transport (36 atoms, 28 bands, 523 irreducible k-points): 32 s on 4 vCPUs (AMD EPYC).", "Together these used 3.0 vCPU-hours."]}}